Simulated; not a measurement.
{"formula": "NbAu2Zn", "space_group": "P4/mmm", "property": "plasma frequency and Fermi velocity", "method": {"name": "r²SCAN", "program": "The DFT code and BoltzTraP2 26.3.1", "known_error": "In our tests on 28 metals, its plasma frequencies missed the measured ones by 13% in the median and were mostly too high, most of all in the magnets Fe and FeSn, at 1.7 and 2.6 times the measured."}, "notes": ["BoltzTraP2 interpolated the bands from 693 irreducible k-points. The sums over the Fermi surface are at 300 K, without spin–orbit coupling. The plasma frequency is Drude's, unscreened. All electrons are taken to have one mean free path λ, which isn't calculated. Correlations that make electrons heavier are left out."], "structure": {"cell": {"a": 2.942, "c": 7.629}, "sites": [["Nb", "1a", 0, 0, 0], ["Au", "2h", 0.5, 0.5, 0.2653], ["Zn", "1b", 0, 0, 0.5]], "relaxed_in": "r²SCAN", "starting_structure": "a calculated one from the Alexandria database"}, "values": {"plasma_frequency_eV": 7.09, "rms_fermi_velocity_1e5_m_per_s": 7.02, "resistivity_times_mean_free_path_1e-16_ohm_m2": 7.54, "lowest_plasma_frequency_eV": 5.55, "highest_plasma_frequency_eV": 7.75, "resistivity_times_mean_free_path_along_best_axis_1e-16_ohm_m2": 6.35, "resistivity_times_mean_free_path_along_worst_axis_1e-16_ohm_m2": 12.1}, "ground_state": {"method": "r²SCAN", "program": "dft", "energy_above_hull_meV_per_atom": 15, "magnetic_order": "none"}, "notes_on_the_results": {"notes": ["The plasma frequency is 7.75 eV in the ab plane and 5.55 along c, with a root mean square of 7.09. On their own k-mesh, these sums have 0.65 states per eV and atom at the Fermi level.", "The resistivity times λ is 6.35 × 10⁻¹⁶ Ω m² in the ab plane and 12.1 along c, with a harmonic mean of 7.54."]}, "run_times": {"this_property": ["r²SCAN single point with band energies, 5 runs (4 atoms, 845 k-points): from 10 s (bands at 115 k-points) to 17 s (bands at 693 k-points) on 4 vCPUs (AMD EPYC), summing to 62 s.", "BoltzTraP2, band interpolation and Boltzmann transport, 3 runs (4 atoms, 5 bands): from 10 s (115 irreducible k-points) to 12 s (693 irreducible k-points) on 4 vCPUs (Intel Xeon), summing to 33 s.", "Together these used 6.3 vCPU-minutes."]}}